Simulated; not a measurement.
{"formula": "Co2Ge3", "space_group": "C2/c", "property": "magnetic ground state among collinear orders", "method": {"name": "r²SCAN", "program": "dft", "known_error": "On metals of V to Ni other than oxides and halides in our tests, it told rightly whether a magnet has a net moment or is an antiferromagnet in 82 of 96, made strong magnets' net moments 14% too large on average, and gave moments to 13 of 22 that have no magnetic order. Its competing phases and elements may have used any of our builds. Put on one zero, their energies agreed within 0.13 meV per atom in nine of ten, but about one magnetic run in fifty ended in another state."}, "notes": ["The moments are spins alone, and a site's is that within a sphere whose radius is about 0.4 of its atom's shortest bond.", "r²SCAN puts the magnetic metals Cr, Fe and Co too low in energy beside many of their compounds, so one that has been made can seem unstable, most of all where that element is among its competing phases.", "Plain r²SCAN's moments in the antiferromagnetic metals that we tested were about right where the measured ones are large, but 1 to 2 μB too high where those are about 2 μB or less. Plain r²SCAN also gives moments, small or large, to many metals that have no magnetic order."], "caution": "Some of these results are doubtful; see the notes after them.", "values": {"magnetic_order": "antiferromagnetic", "kind_of_order_is_decided_in_this_method": false, "net_moment_μB_per_formula_unit": 0.0, "site_moments_μB": {"Co": [0.2, -0.2]}, "list_of_orders": [{"order": "parallel spins (0.8 μB on Co)", "energy_meV_per_magnetic_atom": 0}, {"order": "spins opposed in all of the Co–Co pairs at 2.68 Å and half at 3.24 Å (0.6 μB on Co)", "energy_meV_per_magnetic_atom": 25}, {"order": "spins opposed in half of the Co–Co pairs at 2.68 Å and none at 3.24 Å (0.4 to 0.7 μB on Co)", "energy_meV_per_magnetic_atom": 30}, {"order": "spins opposed in none of the Co–Co pairs at 2.68 Å and all at 3.24 Å (0.3 μB on Co)", "energy_meV_per_magnetic_atom": 31}, {"order": "the ground state's order (spins opposed in all of the Co–Co pairs at 2.68 Å and 1/3 at 3.24 Å)", "energy_meV_per_magnetic_atom": 33}]}, "structure": {"cell": {"a": 10.642, "b": 5.028, "c": 6.588, "beta": 123.76}, "sites": [["Co", "8f", 0.0666, 0.2392, 0.4962], ["Ge", "4e", 0, 0.6186, 0.25], ["Ge", "8f", 0.1855, 0.103, 0.2806]], "relaxed_in": "r²SCAN", "starting_structure": "a calculated one from the Open Quantum Materials Database"}, "ground_state": {"method": "r²SCAN", "program": "dft", "energy_above_hull_meV_per_atom": 99}, "notes_on_the_results": {"notes": ["By their coarse meshes of k-points, the list's energies can be several meV off.", "The crystal's relaxation began in space group R-3c with 10 atoms in the primitive cell, and didn't keep that symmetry.", "Spins are opposed in all of the Co–Co pairs at 2.72 Å and in none at 2.81 Å. The spins form (1 0 −1) layers 0.9 to 2.4 Å apart, two up and two down.", "This is the lowest state found from 12 collinear starts. The list's distances and energies, per Co, are from rougher runs with fewer k-points, on the structure relaxed from parallel spins. With the two compared states relaxed and with the full k-points, this state lies 129 meV per Co below parallel spins. The list leaves out further states, from +33 up.", "This order ends lower than in the list, after a relaxation that strains the crystal by up to 11.0% and shifts atoms by up to 0.24 Å.", "A start with parallel spins that is relaxed from this order's structure ends level with it. So the larger difference holds a change of structure, and isn't only a coupling of the spins."]}}